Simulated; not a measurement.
{"film": "amorphous InGaZnO₄", "defect": "one H in an oxygen vacancy", "method": "Plane-wave PAW DFT in VASP 6.6.1, with the potentials In_d, Ga_d_GW, Zn, O and H, at 450 eV, in a periodic amorphous cell of about 72 metal atoms, made self-consistent at the one k-point (¼, ¼, ¼). Each run begins with a rough one in PBEsol, which in a charged cell gives a BRMIX warning, as it starts from neutral atoms. Every run is a single point at a structure that r²SCAN relaxed in our DFT code, in a cell that a learned potential had quenched. A defect's structure is a minimum from a search about one site. It needn't be the lowest there, nor its charge the stable one. The cell has one defect for about 100 O, and a uniform background cancels any charge. Its O are matched to the perfect film's by the least movement, which also names any vacant site, and a distance from the defect is from the nearest of that site and its H. r²SCAN and LAK are meta-GGAs, and HSE06 is a screened hybrid. A shift is a core electron's binding energy, as XPS sees it, less its element's mean in the perfect cell. An initial-state shift has no hole, and is that of the depth of r²SCAN's 1s level, for the metals too. A shift with the hole comes from the cost in total energy of taking an electron from one atom's O 1s, In 3d, Ga 2p or Zn 2p shell and out of the cell, while the valence electrons relax, without spin, and the atoms and the other core electrons are held. That cost less the 1s level's depth is set against its mean over eight O, or two atoms of that metal, drawn at random from the perfect cell, and the difference is added to the initial-state shift. A defect's cell is aligned with the perfect one on the levels of the half of the atoms that lie furthest from the defect. The atoms described are any hydroxyl's O, the nearest metal to any H on metal and, where electrons are trapped, the nearby metal or pair of metals whose spheres gain most s electrons in r²SCAN. Beside an H, those must also match the metals that hold the electrons in our DFT code. If that leaves no O or no metal, the most changed one is added, which is that within 4 Å whose 1s level the defect moves most, up or down. In, Ga and Zn count as bonded to O within 2.65, 2.35 and 2.5 Å, and to H within 2.45, 2.2 and 2.25, and H to O within 1.3.", "film's_making": "The film is modelled by 8 cubic, periodic and stoichiometric cells of 168 atoms, with no surface and no hydrogen of their own. A learned potential cooled each from a melt, at 10 K/ps from 1,900 to 700 K, at no pressure. r²SCAN relaxed the cells to zero pressure, though a cube keeps a shear stress of about 1 GPa, and aged them: it put a vacancy (neutral, and +2) or a proton at each O, or a hydride beside each metal atom, relaxed, undid that and relaxed again, and kept any form that was over 0.04 eV lower with no O–O or metal–metal bond. A wider search can still find lower ones. A sputtered or ALD film isn't made so, and its structure may differ.", "known_errors": "An initial-state shift can have the wrong sign beside a defect: in our first 450 or so defects, r²SCAN's hole added 0.4 to 1.0 eV at a hydroxyl, and took 0.3 to 1.0 eV from a metal with trapped electrons, 0.2 ± 0.1 from a hydride's metal and 0.1 ± 0.2 from an O beside a vacancy. Beside a charged defect that was alone, with no free carriers, the shifts would be roughly 0.2 eV higher for each positive charge and lower for each negative one, which can be 100% of them, and that isn't added. The few drawn atoms leave the zero of the shifts with a hole unsure by about 0.04 eV, or 8% of a shift of 0.5 eV. In five defects' cells, a cutoff of 600 eV or four k-points moved r²SCAN's shifts by at most 0.01 eV, or 2% of their mean size. Between gases, such shifts were within about 5% of those of PySCF with all electrons, though each metal had only two or three gases. No larger cell was tried, and no second code has repeated a film.", "lab_check": "Against hydroxyls' measured O 1s shifts in eight crystalline hydroxides and oxyhydroxides, r²SCAN's were 14% (0.16 eV) off on average, mostly too small, which passes our bar of 25%. LAK's and HSE06's were 12% off. In amorphous InGaZnO₄, ZnGa₂O₄ and ZnAl₂O₄, seven separations of O 1s from a metal's line, less the same in that metal's own oxide, were 92% (0.23 eV) off in r²SCAN, which misses that bar, though the sources themselves scatter by 0.1 to 0.3 eV. The shifts of metal–metal bonds in GaSe and InSe had the right sign and were 33% too small, but are too few for a test. No shift at a vacancy or a hydride was checked.", "series": "XPS shifts: single H atoms in oxygen vacancies in amorphous InGaZnO₄", "cell": {"name": "cell 1, site 81, from a later search", "atoms_with_no_defect": "In24 Ga24 Zn24 O96", "side_Å": 12.93, "film's_density_g/cm³": 5.84}, "charge": "−1", "hydrogen_is": "H on metal", "metals_about_the_vacant_site_in_the_perfect_film": "InGa2", "atoms_within_4_Å_of_the_defect_or_described_below,_by_their_numbers_in_this_cell,_xyz_in_Å": "the vacant site: -0.90 0.53 0.98; H 167: 0.00 0.00 0.00; Ga 44: -1.59 1.98 0.58; In 0: 1.45 0.14 0.90; Ga 43: -2.17 0.07 2.14; Zn 61: -0.82 -2.13 0.12; O 116: -1.65 -1.23 -1.41; O 135: -0.77 2.12 -1.14; O 155: 0.66 -2.06 1.44; Zn 67: -1.33 0.71 -2.16; O 100: -2.19 -1.84 1.59; O 129: 2.37 -0.06 -1.50; O 85: -1.14 -0.54 3.72; O 99: -0.56 3.48 1.00; O 140: 0.75 -2.57 -1.60; O 157: 2.12 2.19 0.64; O 102: -2.53 2.48 2.99; O 154: 1.63 0.77 2.99; O 147: -3.32 2.77 0.15; O 127: -0.03 0.05 -3.49; Ga 41: 2.48 -1.86 -1.72; Zn 70: -0.37 -2.24 3.12; O 80: -4.34 -0.08 0.20; O 74: -3.94 -0.10 2.83; Zn 51: 0.31 0.56 4.40; In 8: 0.87 3.47 -0.70; O 141: 3.15 -0.90 1.70; In 2: -0.62 -1.93 -3.19; In 7: 1.86 1.11 -3.27; Zn 68: 3.59 1.52 -0.69", "about_this_form": ["A wider search in r²SCAN has since found a lower form at this site and charge.", "Its H is bonded as at charge +1, and metals nearby trap the two further electrons. Except in Ga-rich films with no In, such forms nearly always lie over their site's form at +1 in HSE06, even with the Fermi level at the conduction edge."], "atoms": [{"line": "O 1s of atom 155", "is": "the most changed O within 4 Å", "neighbours_(and_how_many_O_each_metal_has)": "Zn at 1.98 Å (5 O), Zn at 1.99 Å (5 O), In at 2.09 Å (6 O), In at 2.40 Å (5 O)", "from_the_defect_Å": 2.6, "in_the_perfect_film": "Zn at 2.00 Å (5 O), Zn at 2.00 Å (4 O), In at 2.13 Å (6 O), In at 2.20 Å (6 O)", "moved_from_there_Å": 0.28, "initial-state_shift_in_r²SCAN_eV": -0.37, "of_which_the_change_from_the_perfect_film_eV": -0.47, "shift_with_the_hole_eV": {"r²SCAN": -0.55, "LAK": -0.55, "HSE06": -0.58}}, {"line": "In 3d of atom 0", "is": "the nearest metal to an H on metal", "neighbours": "O at 2.15, 2.17, 2.19, 2.40 and 2.59 Å; H at 1.71 Å; nearest metal Zn at 3.00 Å", "from_the_defect_Å": 1.71, "in_the_perfect_film": "O at 2.15, 2.20, 2.20, 2.22, 2.28 and 2.28 Å; nearest metal Zn at 3.05 Å", "moved_from_there_Å": 0.19, "initial-state_shift_in_r²SCAN_eV": -0.06, "of_which_the_change_from_the_perfect_film_eV": -0.09, "shift_with_the_hole_eV": {"r²SCAN": -0.23, "LAK": -0.22, "HSE06": -0.29}}, {"line": "Ga 2p of atom 43", "is": "a metal with a share of the trapped electrons", "neighbours": "O at 1.91, 1.98 and 1.98 Å; nearest metal Ga at 2.54 Å", "from_the_defect_Å": 1.79, "in_the_perfect_film": "O at 1.89, 1.89, 1.93, 2.06 and 2.07 Å; nearest metal Zn at 2.92 Å", "moved_from_there_Å": 0.18, "s_electrons_gained_in_r²SCAN": 0.14, "initial-state_shift_in_r²SCAN_eV": 0.08, "of_which_the_change_from_the_perfect_film_eV": -0.14, "shift_with_the_hole_eV": {"r²SCAN": -0.33, "LAK": -0.31, "HSE06": -0.36}}, {"line": "Ga 2p of atom 44", "is": "a metal with a share of the trapped electrons", "neighbours": "O at 1.86, 1.91 and 1.95 Å; nearest metal Ga at 2.54 Å", "from_the_defect_Å": 1.65, "in_the_perfect_film": "O at 1.85, 1.89, 1.90, 1.91 and 2.19 Å; nearest metal Zn at 2.93 Å", "moved_from_there_Å": 0.37, "s_electrons_gained_in_r²SCAN": 0.1, "initial-state_shift_in_r²SCAN_eV": -0.28, "of_which_the_change_from_the_perfect_film_eV": 0.16, "shift_with_the_hole_eV": {"r²SCAN": -0.7, "LAK": -0.72, "HSE06": -0.75}}], "other_atoms_within_4_Å": {"columns": "the atom (and its neighbours), its distance from the defect in Å, its initial-state shift in r²SCAN, and the change in that from the perfect film, in eV", "rows": ["Zn 61 (5 O) 2.29 -0.22 -0.06", "O 116 (In2Zn2) 2.49 -0.09 -0.17", "O 135 (InGaZn) 2.53 -0.65 0.08", "Zn 67 (4 O) 2.63 -0.08 -0.14", "O 100 (Ga2Zn2) 2.77 -0.14 -0.04", "O 129 (In2GaZn) 2.81 -0.27 -0.28", "O 85 (InGaZn2) 2.96 0.21 -0.17", "O 99 (In2Ga) 2.97 -0.75 -0.17", "O 140 (InGa2Zn) 3.11 0.26 0.12", "O 157 (In3Zn) 3.11 -0.46 -0.19", "O 102 (In2Zn, was In2Ga2) 3.24 -0.40 -0.38", "O 154 (In2GaZn) 3.24 0.01 0.05", "O 147 (Ga2Zn) 3.40 0.30 0.09", "O 127 (In3Zn) 3.49 0.08 -0.03", "Ga 41 (4 O) 3.54 -0.07 -0.01", "Zn 70 (5 O, was 4 O) 3.55 0.23 -0.14", "O 80 (InGa2) 3.58 0.37 -0.06", "O 74 (Ga3) 3.62 -0.03 -0.11", "Zn 51 (4 O) 3.63 0.03 -0.05", "In 8 (6 O) 3.64 -0.39 0.20", "O 141 (In3Ga) 3.69 -0.06 0.31", "In 2 (5 O) 3.78 -0.10 0.07", "In 7 (5 O) 3.92 -0.14 -0.21", "Zn 68 (5 O) 3.96 -0.08 -0.01"]}, "initial-state_shifts_in_r²SCAN_of_the_cell's_95_O": {"mean_change_from_the_perfect_film_of_the_16_within_4_Å_eV": -0.09, "greatest_eV": {"here": 0.78, "at_the_same_sites_in_the_perfect_film": 0.9}, "number_over_+0.8_eV": {"here": 0, "at_the_same_sites_in_the_perfect_film": 1}}, "rough_addition_to_the_shifts_beside_the_defect_if_it_were_alone,_with_no_background_or_free_carriers,_as_a_point_charge_in_the_film's_calculated_static_permittivity_eV": -0.2, "mean_seconds_for_one_hole_on_16_vCPUs,_with_the_last_two_starting_from_r²SCAN's_orbitals": {"the start in PBEsol": 220, "r²SCAN": 381, "LAK": 440, "HSE06": 2600}, "run_times": ["r²SCAN ground state, with core levels and field gradients, in VASP, 2 runs (168 atoms): 577 to 617 s each on 16 vCPUs (AMD EPYC).", "single points with a core hole in r²SCAN, then LAK, then HSE06, in VASP, 4 runs (168 atoms): 2,915 to 4,027 s each on 16 vCPUs (AMD EPYC, Intel Xeon).", "LAK ground state, with core levels and field gradients, in VASP (168 atoms): 773 s on 16 vCPUs (AMD EPYC).", "HSE06 ground state, with core levels and field gradients, in VASP (168 atoms): 3,554 s on 16 vCPUs (Intel Xeon)."]}